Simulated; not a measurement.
{"formula": "VPt12Ga3", "space_group": "P4/mmm", "property": "magnetic ground state among collinear orders", "method": {"name": "r²SCAN", "program": "dft", "known_error": "On metals of V to Ni other than oxides and halides in our tests, it told rightly whether a magnet has a net moment or is an antiferromagnet in 82 of 96, made strong magnets' net moments 14% too large on average, and gave moments to 13 of 22 that have no magnetic order. Its competing phases and elements may have used any of our builds. Put on one zero, their energies agreed within 0.13 meV per atom in nine of ten, but about one magnetic run in fifty ended in another state."}, "notes": ["The moments are spins alone, and a site's is that within a sphere whose radius is about 0.4 of its atom's shortest bond.", "A label such as Pt1 counts that element's sites, in the structure's order.", "The values with spin–orbit coupling rest on a further run, with no atom moved and the spins started along c. All the others leave it out.", "Plain r²SCAN's moments in the antiferromagnetic metals that we tested were about right where the measured ones are large, but 1 to 2 μB too high where those are about 2 μB or less. Plain r²SCAN also gives moments, small or large, to many metals that have no magnetic order."], "caution": "Some of these results are doubtful; see the notes after them.", "structure": {"cell": {"a": 3.906, "c": 15.613}, "sites": [["V", "1a", 0, 0, 0], ["Pt", "1c", 0.5, 0.5, 0], ["Pt", "1d", 0.5, 0.5, 0.5], ["Pt", "2h", 0.5, 0.5, 0.2481], ["Pt", "4i", 0, 0.5, 0.122], ["Pt", "4i", 0, 0.5, 0.3746], ["Ga", "1b", 0, 0, 0.5], ["Ga", "2g", 0, 0, 0.2536]], "relaxed_in": "r²SCAN", "starting_structure": "a calculated one from the Alexandria database"}, "values": {"magnetic_order": "antiferromagnetic", "kind_of_order_is_decided_in_this_method": false, "net_moment_μB_per_formula_unit": 0.0, "site_moments_μB": {"V": [1.29, -1.29], "Pt1": [0.07, -0.07], "Pt3": [0.04, -0.04], "Pt4": [0.05, -0.05]}, "with_spin_orbit": {"sizes_of_spin_moments_μB": {"V": 1.27}}, "without_it_on_the_same_k_points": {"sizes_of_spin_moments_μB": {"V": 1.28}}, "list_of_orders": [{"order": "parallel spins", "energy_meV_per_magnetic_atom": 0}, {"order": "the ground state's order (spins opposed in none of the V–V pairs at 3.91 Å and all at 15.61 Å)", "energy_meV_per_magnetic_atom": 0.5}, {"order": "spins opposed in all of the V–V pairs at 3.91 Å and half at 15.61 Å", "energy_meV_per_magnetic_atom": 21}, {"order": "spins opposed in all of the V–V pairs at 3.91 Å and all at 15.61 Å", "energy_meV_per_magnetic_atom": 25}]}, "ground_state": {"method": "r²SCAN", "program": "dft", "energy_above_hull_meV_per_atom": 4}, "notes_on_the_results": {"notes": ["By their coarse meshes of k-points, the list's energies can be several meV off.", "The magnetic order is undecided, since the lowest states are too close to rank with confidence. One of them has a net moment of 0.9 μB per formula unit, and the values are for another. Spins are parallel out to 14.08 Å, and opposed in 1/3 of the V–V pairs at 15.62 Å and in half at 16.10 Å. The spins form alternating (001) layers, 15.6 Å apart.", "This is the lowest state found from eight collinear starts. The list's distances and energies, per V, are from rougher runs with fewer k-points, on the structure relaxed from parallel spins. With the full k-points, and relaxed only where that promised a gain, this state lies 0.5 meV per V below parallel spins. Relaxing this order promised next to no gain, so its structure is the one to which the parallel start relaxed. The list leaves out further states, from +26 up."]}}